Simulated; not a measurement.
{"formula": "LaSbS", "space_group": "P4/nmm", "property": "orbital make-up of the electronic states", "method": {"name": "r²SCAN+rVV10, with Löwdin's projections of the states", "program": "our DFT code", "known_error": "In our tests on 61 crystals, our DFT code and VASP agreed within 0.05 eV on a centre and 1 point on a share nine times in ten, but another choice of orbitals often changes a share by 10 to 60% of itself, and typically moves a centre by 0.1 eV, or by 0.3 for an early metal's d and 0.7 for a metal's p."}, "notes": ["Our DFT code projects the states on free atoms' orbitals, made orthogonal by Löwdin's method, and our own script averages over energy, so counts and shares are approximate.", "A shell's centre is the mean energy of the middle 80% of its filled states, over all its element's atoms, and its marks are the means around their 10% and 90% points. Its count includes its share of the bonds, so a formally empty shell has one too.", "Energies are from the Fermi level, and states are counted down to −12 eV, or −17 for La 5d, Sb 5s, Sb 5p and S 3p. A shell may have gaps between its marks, so its centre is a mean and needn't be a level. Weight in a distant band can pull a mark far out, and the centre too.", "Densities of states are of both spins, and are converged to about 5%, except beside narrow peaks and in dips. Those at the Fermi level are averaged over about 0.1 eV, so beside a steep edge they take in its tail.", "The rest of the states lies in shells that aren't named, such as most elements' outer s, or in no orbital, as between the atoms. Most metals' empty p shells aren't projected on, so their neighbours' counts and shares take in part of that weight.", "The d shell of La is wide enough to take in part of the neighbours' states, so its weight in the filled states and at the Fermi level can be too high.", "The f shell of La is empty in the free atom, so its count is mixed in from other states, and its weight in the filled states and at the Fermi level depends much on the projection.", "These states are calculated without spin–orbit coupling, which would split Sb 5p."], "caution": "Some of these results are doubtful; see the notes after them.", "values": {"filled_shells": {"La 5d": {"electrons_per_atom": 1.9, "centre_eV": null, "lower_mark_eV": null, "upper_mark_eV": -1.0}, "La 4f": {"electrons_per_atom": 0.2, "centre_eV": -2.12, "lower_mark_eV": -3.7, "upper_mark_eV": -0.7}, "Sb 5s": {"electrons_per_atom": 1.6, "centre_eV": -9.16, "lower_mark_eV": -11.6, "upper_mark_eV": -4.0}, "Sb 5p": {"electrons_per_atom": 3.3, "centre_eV": null, "lower_mark_eV": null, "upper_mark_eV": -0.8}, "S 3p": {"electrons_per_atom": 4.6, "centre_eV": -3.15, "lower_mark_eV": -4.2, "upper_mark_eV": -1.9}}, "states_at_the_fermi_level_per_eV_per_atom": 0.089, "mean_states_per_eV_per_atom_in_ranges_from_the_fermi_level": {"−1.5 to 0 eV": 0.37, "−0.3 to 0 eV": 0.11, "0 to 0.3 eV": 0.04, "0 to 1.5 eV": 0.18}, "shares_at_the_fermi_level_percent": {"Sb 5p": 63, "La 5d": 13, "Sb 5s": 12, "La 4f": 6, "S 3p": 3, "the rest": 4}, "states_at_the_fermi_level_per_eV_per_atom_of_its_element": {"La 5d": 0.034, "La 4f": 0.015, "Sb 5s": 0.031, "Sb 5p": 0.17, "S 3p": 0.007}}, "structure": {"origin_choice": 2, "cell": {"a": 4.179, "c": 9.033}, "sites": [["La", "2c", 0.25, 0.25, 0.3067], ["Sb", "2a", 0.75, 0.25, 0], ["S", "2c", 0.25, 0.25, 0.6287]], "relaxed_in": "r²SCAN+rVV10", "starting_structure": "a calculated one from the Open Quantum Materials Database"}, "ground_state": {"method": "r²SCAN+rVV10", "program": "our DFT code", "energy_above_hull_meV_per_atom": 0, "magnetic_order": "none"}, "notes_on_the_results": {"notes": ["Part of La 5d lies far down, among the s bands, which pull its lower mark down to −10.6 eV, and can pull its centre too, which comes out at −3.54 eV, so neither is given as a value.", "Part of Sb 5p lies far down, among the s bands, which pull its lower mark down to −7.3 eV, and can pull its centre too, which comes out at −2.82 eV, so neither is given as a value.", "Averaged over about 0.1 eV, the curve that gives the ranges' means has 0.029 at its own Fermi level, so the figures at the Fermi level depend much on how the states are smeared and sampled.", "Within 1.5 eV of the Fermi level the density of states, per eV and atom and averaged over about 0.1 eV, is highest (0.68) at −1.35 eV. Within 1.5 eV of the Fermi level it is lowest (0.025) at +0.05 eV."]}, "run_times": {"this_property": ["Our DFT code, r²SCAN+rVV10 single point with density of states (6 atoms, 324 k-points, 2,048-point k-mesh for the density of states): 11 s on 16 vCPUs (AMD EPYC)."]}}